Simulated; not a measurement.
{"material": "amorphous La₃₅Sc₂₆Ti₂₃Zr₁₆ oxide", "nominal_atomic_percent": {"La": 12.99, "O": 62.89, "Sc": 9.65, "Ti": 8.53, "Zr": 5.94}, "how_its_cells_were_made": "The learned potential PET-MAD-S 1.6 cooled 6 melts of about 99 atoms (starting temperature 3800 to 4300 K) at 85 to 94 K/ps, with its pressure corrected to DFT's, to 45% of their starting temperature, and then to 300 K in a few ps. VASP, in r²SCAN+rVV10 without spin, then relaxed each glass's atoms and volume at 0 K. Springs kept the hot anions from pairing. So fast a quench leaves more disorder than a real glass has, and the composition may really crystallise or unmix.", "cell": "Number 4 of 6. One cell's values scatter about the glass's.", "atoms_in_the_cell": {"La": 13, "O": 63, "Sc": 9, "Ti": 9, "Zr": 6}, "structure": {"method": "A learned potential's quench, last relaxed in r²SCAN+rVV10 by our DFT code.", "cubic_cell_side_angstrom": 11.123, "positions_angstrom": {"La": [[1.26, 9.22, 7.99], [7.64, 6.16, 7.49], [2.33, 3.76, 0.14], [3.64, 5.96, 4.32], [6.92, 0.67, 5.81], [2.08, 5.6, 7.53], [4.88, 1.72, 3.15], [2.1, 1.89, 6.81], [2.37, 7.36, 0.09], [10.31, 9.46, 0.48], [8.15, 3.85, 4.26], [6.96, 2.12, 9.84], [0.58, 1.62, 3.06]], "O": [[9.44, 2.51, 2.51], [0.2, 8.12, 9.96], [8.99, 2.65, 8.93], [2.85, 7.58, 8.87], [3.29, 3.8, 9.03], [5.0, 0.02, 4.83], [11.03, 1.4, 7.84], [9.37, 4.93, 6.05], [4.6, 0.87, 10.01], [4.86, 10.32, 2.11], [6.13, 8.16, 6.45], [8.03, 8.28, 8.72], [2.71, 0.93, 3.46], [8.93, 10.45, 6.85], [0.77, 3.82, 7.39], [0.63, 10.96, 10.35], [4.57, 5.66, 7.41], [3.95, 9.8, 7.11], [5.14, 9.44, 9.36], [5.94, 7.19, 1.09], [8.72, 10.5, 2.11], [3.38, 3.85, 5.88], [2.42, 6.03, 2.13], [0.96, 10.47, 6.08], [2.69, 9.13, 3.77], [6.44, 1.18, 0.99], [6.66, 0.11, 8.21], [0.21, 2.65, 10.82], [7.28, 1.55, 3.48], [2.64, 0.21, 8.62], [6.68, 5.81, 5.13], [1.14, 5.55, 10.2], [8.93, 1.8, 0.25], [6.0, 2.98, 5.26], [8.64, 7.53, 5.74], [0.77, 10.32, 2.23], [8.92, 2.2, 6.03], [0.4, 7.27, 6.86], [3.98, 5.56, 11.06], [0.46, 2.04, 5.19], [7.42, 4.99, 2.25], [8.01, 7.88, 3.0], [5.9, 6.77, 9.22], [11.11, 6.93, 1.39], [2.62, 1.39, 0.78], [3.05, 9.85, 0.18], [6.89, 9.56, 0.43], [4.67, 1.66, 7.24], [9.58, 5.37, 8.63], [5.3, 7.9, 3.86], [0.58, 3.92, 1.95], [9.93, 5.57, 3.44], [8.82, 7.41, 0.08], [1.19, 5.93, 4.46], [9.5, 4.88, 0.4], [6.12, 4.06, 10.84], [7.38, 9.76, 4.48], [3.4, 7.53, 6.06], [10.48, 8.3, 4.04], [10.16, 10.9, 4.24], [6.29, 3.83, 8.1], [9.11, 10.7, 9.76], [4.54, 4.14, 2.6]], "Sc": [[4.23, 9.3, 5.07], [0.81, 9.62, 4.25], [2.82, 10.45, 2.26], [5.26, 10.59, 0.16], [8.87, 6.35, 1.9], [10.35, 0.63, 6.08], [6.29, 8.81, 2.29], [10.32, 1.27, 9.69], [6.96, 7.93, 10.5]], "Ti": [[8.14, 10.04, 8.39], [8.06, 1.12, 1.89], [0.68, 5.69, 2.63], [8.97, 9.54, 3.76], [4.63, 11.04, 8.37], [6.95, 7.56, 4.88], [10.07, 3.26, 0.86], [5.01, 3.41, 6.68], [2.41, 0.26, 10.5]], "Zr": [[9.97, 3.44, 7.38], [5.65, 5.16, 1.32], [4.92, 4.92, 9.32], [4.6, 7.88, 7.82], [10.38, 6.28, 10.18], [10.43, 6.6, 5.31]]}}, "density": {"method": "The volume that VASP's r²SCAN+rVV10 gave after the learned potential's quench.", "known_error": "It was 4% from the measured density (root mean square) in 45 oxide glasses and dense films.", "g_per_cm3": 5.06}, "thermal_conductivity": {"method": "Calculated by the harmonic theory of Allen and Feldman, in r²SCAN+rVV10 without spin, by our plane-wave PAW DFT code. That relaxed the cell's atoms again at its volume, to 0.003 eV/Å, and found its force constants by perturbation theory, at 500 eV and Γ. They were interpolated to 4×4×4 wavevectors, with the long-ranged forces of the Born charges. A mode's diffusivity sums its couplings to the others by the heat flux, and we gave that sum's delta function a Gaussian's standard deviation of 1.1 meV, which is four spacings of the lower half of the modes. The modes have Bose–Einstein statistics, and the structure is frozen at every temperature. Anharmonicity, the long free paths of sound waves, any electrons' heat and a film's interfaces are left out.", "known_error": "It usually reads low, and it failed its check on films. For about 55 bulk oxide glasses at room temperature, it gave a median 0.8 of the measured value, and 0.65 to 1.1 for eight in ten. About a quarter of those were measured as diffusivities, which we multiplied by our own heat capacities. For 19 oxide and nitride films the median was 0.8 too, but that range was 0.5 to 1.6, and it predicted the changes between one laboratory's films no better than assuming none. In–Zn and In–Ga–Zn oxides read 0.45 to 0.75, and no oxide of Hf or Zr could be checked. Other temperatures are nearly unchecked, and the cold values can be much lower still, as Si₃N₄'s was at 100 K.", "at_300_k_w_per_m_k": 0.862, "along_x_y_and_z_at_300_k_w_per_m_k": [0.864, 0.803, 0.917], "by_temperature_w_per_m_k": {"100 K": 0.425, "150 K": 0.596, "200 K": 0.717, "250 K": 0.802, "300 K": 0.862, "400 K": 0.934, "500 K": 0.974, "600 K": 0.998}}, "dielectric_response": {"method": "Perturbation theory in r²SCAN+rVV10 by our DFT code, on a shifted 2×2×2 mesh, with the ions' part from the harmonic modes at Γ. One soft mode can dominate that part in a cell.", "known_error": "These weren't themselves checked against measurements. In 356 oxide cells both constants were a median 2% above those of a method in VASP, whose static constant erred by about 25% against measured oxides. That one was 1.6 to 1.8 times too high for five of nine films with much La or Zr, and only 0.4 to 0.6 of the four highest measured constants, those of Nb₂O₅, SrTa₂O₆, LaLuO₃ and a bismuth borate.", "electronic_dielectric_constant": 4.43, "static_dielectric_constant": 22.1, "mean_born_charges_e": {"La": 4.28, "O": -2.52, "Sc": 3.74, "Ti": 4.41, "Zr": 4.95}}, "run_times": ["r²SCAN+rVV10 relaxation, perturbation theory with a field and Allen–Feldman sums in our DFT code (100 atoms): 644 s on 16 vCPUs (AMD EPYC)."]}